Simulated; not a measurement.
{"formula": "CsCdCl3", "space_group": "P6_3/mmc", "property": "band gap", "method": {"name": "HSE06, without phonons or spin–orbit coupling, but for the values that name the coupling", "program": "dft", "known_error": "In our tests on 31 oxides and halides of Zn, Cd, Ga, In, Ge, Sn or Sb, HSE06's gap was nearly always narrower than the measured one, by 0.55 eV on average."}, "values": {"band_gap_eV": 4.0, "gap_type": "direct", "valence_top_at": "Γ", "conduction_bottom_at": "Γ", "least_direct_gap_eV": 4.0, "band_gap_with_spin_orbit_eV": 3.97}, "measured": ["The measured optical gap is 5.13 eV, from a Tauc plot for direct transitions, at an unstated temperature, by diffuse reflectance, on nanoparticles, taken here to be of the form with space group P6_3/mmc (Holder et al., Inorganic Chemistry, 2020).", "A measured optical gap includes the effect of vibrations, which usually narrow it, by as much as 1 eV in the widest gaps. The exciton's binding lowers it too, and only some calculations include that. It can lie above a calculated one where the gap is indirect or forbidden, or where it is read from a Tauc plot, which depends on the kind of transition that is assumed.", "Measured: optical gap 4.75 eV (optical absorption)."], "structure": {"cell": {"a": 7.378, "c": 18.387}, "sites": [["Cs", "2b", 0, 0, 0.25], ["Cs", "4f", "1/3", "2/3", 0.0858], ["Cd", "2a", 0, 0, 0], ["Cd", "4f", "1/3", "2/3", 0.6613], ["Cl", "6h", 0.5039, 0.0078, 0.25], ["Cl", "12k", 0.1659, 0.3318, 0.582]], "relaxed_in": "r²SCAN+rVV10", "starting_structure": "a measured one from the Crystallography Open Database"}, "ground_state": {"method": "r²SCAN+rVV10", "program": "dft", "energy_above_hull_meV_per_atom": 0, "band_gap_eV": 3.28, "magnetic_order": "none"}, "notes_on_the_results": {"notes": ["The gap with spin–orbit coupling is HSE06's, less the 0.03 eV that the coupling takes from the gap in r²SCAN on this structure."]}, "run_times": {"this_property": ["HSE06 single point with band energies (30 atoms, 9 k-points, bands at 4 k-points): 51 s on 16 vCPUs (AMD EPYC).", "r²SCAN single point, 2 runs (30 atoms): 23 s (18 k-points) and 33 s (50 k-points) on 4 vCPUs (AMD EPYC).", "r²SCAN single point with band energies, 2 runs (30 atoms, 18 k-points): 14 s (bands at 8 k-points) and 21 s (bands at 26 k-points) on 16 vCPUs (AMD EPYC).", "r²SCAN+SOC single point with band energies (30 atoms, 18 k-points, with a search for the band edges over many further k-points): 21 s on 16 vCPUs (AMD EPYC).", "Together these used 32 vCPU-minutes.", "Of these, the runs added for a study of the band edges with spin–orbit coupling (methods run: r²SCAN, r²SCAN+SOC) used 19 vCPU-minutes.", "A calculation may also rest on runs that weren't added for it."]}}